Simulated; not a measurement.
{"formula": "Al4SnSe7", "space_group": "Pc", "property": "doping limits", "method": {"name": "r²SCAN+rVV10 supercells of the charged native defects, at one k-point, corrected for their size, and set against HSE06's band edges", "program": "VASP 6.6.1, with our DFT code for the band edges and the permittivity, and pydefect 0.10.1 for the correction", "known_error": "Where two crystals' limits differed by 0.75 eV or more, the one with the lower value had reached the higher measured carrier density in 26 of 26 p-type pairs, mostly against three oxides, and 36 of 47 n-type ones, and in wide gaps the limits can be too hopeful by 0.7 eV or more."}, "notes": ["A limit is the Fermi level at which the first of these native defects costs nothing, and says nothing of whether a dopant dissolves or is shallow.", "The remaining notes are on the crystal's structure and ground state.", "The gap in r²SCAN+rVV10 is typically 20 to 30% too narrow, by our tests."], "structure": {"cell": {"a": 7.597, "b": 6.685, "c": 13.022, "beta": 106.45}, "sites": [["Al", "2a", 0, 0.0598, 0], ["Al", "2a", 0.2489, 0.4235, 0.5067], ["Al", "2a", 0.3708, 0.2467, 0.2404], ["Al", "2a", 0.5041, 0.0722, 0.0025], ["Sn", "2a", 0.8457, 0.3657, 0.1917], ["Se", "2a", 0.0914, 0.0582, 0.1922], ["Se", "2a", 0.2144, 0.2437, 0.9266], ["Se", "2a", 0.3669, 0.4165, 0.693], ["Se", "2a", 0.4807, 0.2654, 0.4364], ["Se", "2a", 0.6058, 0.053, 0.1946], ["Se", "2a", 0.7304, 0.2618, 0.9534], ["Se", "2a", 0.958, 0.2732, 0.4354]], "relaxed_in": "r²SCAN+rVV10", "starting_structure": "a guess, made by putting other elements into another crystal's structure, and relaxing or resizing it with learned potentials"}, "values": {"host_band_gap_eV": 3.21, "p_type_limit_above_valence_band_eV": 0.6, "n_type_limit_below_conduction_band_eV": 0.84, "growth_for_these_limits": "the best for each doping"}, "ground_state": {"method": "r²SCAN+rVV10", "program": "our DFT code", "energy_above_hull_meV_per_atom": 0, "magnetic_order": "none"}, "notes_on_the_results": {"notes": ["The limits are from vacancies of Al, Sn and Se; interstitial Al, Sn and Se; the antisites Se on Al, Se on Sn, Al on Se, Al on Sn, Sn on Al and Sn on Se. Of the sites of Al and Se, only three each were calculated. Net charges are in brackets, with any spin. With its electrons paired, each is taken at its usual charges, or, if it has none, at growing charges of both signs, up to one that is too great for it, and beyond 4 only as far as its ions' full charges lead. Unpaired electrons are tried where one of those states has a level for them. A listed state needn't be the defect's stable one anywhere in the gap, and at a high charge may include carriers that the host traps beside it. The supercell has 48 atoms, and its images lie 10.1 Å apart. There, at one mean-value k-point, away from Γ, VASP relaxed 87 defect structures with PBEsol, and then, with r²SCAN+rVV10, each defect's best at each charge that it held. A relaxation stops, often at its first step in the second functional, once it is predicted to gain under 4 meV more in the first or 8 meV in the second, and that gain is counted. One that runs out of steps may have up to 50 meV left. The size correction (after Kumagai and Oba) uses a static permittivity of 7.3 to 19.4 by axis.", "Aligned by the mean electrostatic potential, HSE06's valence-band top lies 0.26 eV below r²SCAN+rVV10's, and its conduction-band bottom 0.16 eV above r²SCAN+rVV10's, whose gap is 2.79 eV with the supercell's settings. These values leave out spin–orbit coupling, which narrows the ground state's gap by 0.07 eV. The chemical potentials are bounded by the crystal's competing phases, calculated in our DFT code with r²SCAN+rVV10 at 0 K. Any lower form of its own formula is ignored.", "p-type limit: 0.60 eV, counted from the valence-band top into the gap. With the Fermi level there, interstitial Sn (2+) and Sn on Al (+) cost nothing. This is in the growth that favours p-type doping most, with chemical potentials, counted from the elements at 0 K, of −1.93 eV for Al, −0.67 eV for Sn and −0.37 eV for Se, in equilibrium with solid Al₂Se₃ (structure by analogy). The limit depends on how stable solid Al₂Se₃ really is, for which only a predicted structure was used.", "In that growth, with the Fermi level at the valence-band top, the formation energies, in the order in which the donors would pin it, are −1.20 eV for interstitial Sn (2+), −0.60 eV for Sn on Al (+), −1.03 eV for interstitial Sn (3+, spin 1/2), −0.74 eV for interstitial Al (3+), −0.52 eV for interstitial Sn (4+), 0.03 eV for interstitial Al (2+, spin 1/2), 0.20 eV for Al on Sn (+), 0.92 eV for the Se vacancy (2+), 1.14 eV for Se on Sn (2+), 2.20 eV for Se on Al (3+), 0.76 eV for interstitial Sn (+, spin 1/2), 2.31 eV for Al on Se (3+), 1.76 eV for Se on Al (2+, spin 1/2), 1.45 eV for Se on Sn (+, spin 1/2), 3.06 eV for Al on Se (2+, spin 1/2), 1.73 eV for Se on Al (+) and 3.75 eV for Al on Se (+). Where a defect costs more at a greater charge, by these energies it never takes that charge with the Fermi level in the gap. For the Se vacancy (+), a lower form of Se on Al (3+) and a lower form of Al on Se (+) there is only a rough estimate from PBEsol, by which each would pin the Fermi level later. Interstitial Sn (2+) has 4 Se at 2.83 to 3.34 Å and 1 Sn at 3.04 Å, and one Sn atom has moved 0.9 Å away from it.", "n-type limit: 0.84 eV, counted from the conduction-band bottom into the gap. With the Fermi level there, the Sn vacancy (2−) costs nothing. This is in the growth that favours n-type doping most, with chemical potentials, counted from the elements at 0 K, of −1.08 eV for Al, 0.00 eV for Sn and −0.96 eV for Se, in equilibrium with elemental Sn and solid SnSe from the Materials Project.", "In that growth, with the Fermi level at the conduction-band bottom, the formation energies, in the order in which the acceptors would pin it, are −1.69 eV for the Sn vacancy (2−), −2.24 eV for the Al vacancy (3−), −0.68 eV for the Al vacancy (2−, spin 1/2), −0.46 eV for interstitial Se (2−), −0.22 eV for Sn on Al (−), −0.32 eV for Sn on Al (2−, spin 1/2), 0.16 eV for Sn on Se (2−), 0.44 eV for Sn on Se (3−, spin 1/2), 0.67 eV for the Se vacancy (3−, spin 1/2), 0.36 eV for the Sn vacancy (−, spin 1/2), 0.81 eV for the Se vacancy (2−), 2.09 eV for Al on Se (4−, spin 1/2), 1.60 eV for Al on Se (3−), 0.71 eV for interstitial Se (−, spin 1/2), 2.13 eV for Al on Se (2−, spin 1/2), 1.21 eV for Sn on Se (−, spin 1/2), 1.49 eV for the Se vacancy (−, spin 1/2) and 2.77 eV for Al on Se (−). Where a defect costs more at a greater charge, by these energies it never takes that charge with the Fermi level in the gap. Around the Sn vacancy (2−), its 4 nearest Se (at first 2.78 to 3.11 Å away) move by up to 0.4 Å outwards and 0.2 Å inwards.", "HSE06 often falls short in a gap this wide. DD-RSH-CAM, a hybrid whose exact exchange follows the crystal's screening in r²SCAN, puts the band edges 3.6 eV apart, by our DFT code and without spin–orbit coupling. With its edges in place of HSE06's, the same defects would give a p-type limit of 0.78 eV and an n-type limit of 1.10 eV. In our tests on four oxides and nitrides, published n-type limits lay within about 0.2 eV of DD-RSH-CAM's, and three p-type ones between the two hybrids'.", "Al on Se (5+) and Al on Se (4+) are left out, since each doesn't hold that charge here, and takes electrons from the valence band or from distant atoms. Whether a defect holds a charge was tested only in PBEsol or r²SCAN, so a state that is left out might be held with the Fermi level between r²SCAN's band edge and HSE06's. A hole or an electron in a wide orbital that is made of a band's own states is taken to move with that band's edge from r²SCAN to HSE06. The formation energies above include that change, which is 0.52 eV for Se on Al (3+) and 0.26 eV for Se on Al (2+, spin 1/2)."]}, "run_times": {"this_property": ["Our DFT code, r²SCAN single point (24 atoms, 18 k-points): 26 s on 4 vCPUs (AMD EPYC).", "Our DFT code, r²SCAN single point (24 atoms, 72 k-points): 26 s on 16 vCPUs (AMD EPYC).", "Our DFT code, r²SCAN single point with band energies, 5 runs (24 atoms): from 15 s (18 k-points, bands at 8 k-points) to 51 s (18 k-points, bands at 69 k-points) on 16 vCPUs (AMD EPYC), summing to 2.4 min.", "Our DFT code, HSE06 single point with band energies (24 atoms, 18 k-points, bands at 5 k-points): 4.8 min on 32 vCPUs (AMD EPYC).", "Our DFT code, r²SCAN DFPT Γ-point phonons, permittivity and Born charges with their ground state (24 atoms, 18 k-points, further k-points of its own for the field's response): 2.7 min on 16 vCPUs (AMD EPYC).", "Our DFT code, r²SCAN DFPT Γ-point phonons with their ground state (24 atoms, 60 k-points): 3.5 min on 16 vCPUs (AMD EPYC).", "pydefect, finite-size charge corrections, 122 runs: 2 to 4 s each on 4 vCPUs, summing to 4.7 min.", "Our DFT code, r²SCAN DFPT permittivity and Born charges with their ground state (24 atoms, 24 k-points, further k-points of its own for the field's response): 96 s on 16 vCPUs (AMD EPYC).", "Our DFT code, RPA@r²SCAN dielectric matrix at one q-point with its ground state (24 atoms, 2 k-points, 2,646 empty bands, 100 eV screening cutoff): 3.0 min on 16 vCPUs (AMD EPYC).", "Our DFT code, DD-RSH-CAM single point (24 atoms, 18 k-points): 3.3 min on 32 vCPUs (AMD EPYC).", "Our DFT code, DD-RSH-CAM's screened stand-in single point with band energies (24 atoms, 18 k-points, bands at 5 k-points): 4.8 min on 32 vCPUs (AMD EPYC).", "Its runs, timed or not, include those on the perfect crystal, and any on an element, but not those behind its hull of competing phases."]}}